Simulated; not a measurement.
{"property": "migration barrier of a dopant or an impurity", "host": "SiO2", "host_structure": "α-quartz", "guest": "Pd", "defect": "interstitial Pd", "charge": 0, "unpaired_electrons": 0, "choice_of_charge": "A rough first look in r²SCAN tried the charges +2, +1 and 0. This one was taken as the lowest of those over part of the gap. It needn't be the stable one at a given Fermi level.", "definition": "The highest point of the lowest path that was found on which the guest can travel without end in at least one direction, counted from the defect's lowest form (a form is a relaxed local minimum), at a fixed charge and spin. As for diffusion in equilibrium, the path needn't pass through that form, though a guest that starts there has to get out of it first. The guest may take a host atom's site while that atom stays beside it (within 3.3 Å for the lowest form, unless the path has a lower one, and about 4.7 Å on the way, or 0.3 Å more in the larger cell). It leaves out the energy to form the defect, and any trapping at others.", "method": "Plane-wave PAW DFT in our DFT code, on the host's r²SCAN lattice, with the supercell fixed and all atoms free. Forms were relaxed from many starts and joined by climbing-image elastic bands, in r²SCAN at 420 eV, in 72 sites with one mean-value k-point. The search then went on from its low forms and hops in 243 sites with the Γ point. In all it took 93 relaxations and 73 bands in r²SCAN. r²SCAN's barrier is from single points on the deciding structures, at 520 eV with one mean-value k-point. HSE06's adds to each of those the change from r²SCAN to HSE06 in the 72-site cell, where both relaxed the forms and the bands. HSE06 had no search of its own. The barrier has no spin polarisation. Single points at 420 eV, with the searches' k-points, then tested the lowest form and the highest saddle against r²SCAN's triplet and, if that lay under 2.5 eV above, against a start with opposite spins. Warnings about magnetism can come from those. There is no zero-point, thermal, spin–orbit or added dispersion term.", "known_errors": "Against measured barriers of interstitials, r²SCAN missed 13 in covalent semiconductors, mostly silicon, by 0.11 eV on average (at worst 0.75 too low); 5 of H, Li and He in TiO₂, SnO₂ and In₂O₃ by 0.42 eV on average (at worst 1.15 too low); and 10 loosely measured ones, most in nitrides, by 0.43 eV on average (at worst 1.15 too low). HSE06 did about as well. None was of a halogen or in HfO₂, ZrO₂ or Al₂O₃, and a measured barrier can include trapping or be along a harder direction. The search can miss a lower form or path. A second one, with other random starts and twice the effort, moved 3 of 97 barriers by over 0.1 eV. VASP, on the same structures, came within 0.02 eV of 18 r²SCAN barriers of closed-shell defects in hosts with a gap, on average, and 0.11 at worst.", "migration_barrier_eV": {"r2SCAN": 0.06, "HSE06": 0.09}, "r2SCAN_barrier_is_for_travel": "along [0 0 1]", "directions": {"about": "These are r²SCAN's as relaxed, and those by extent count from form A. Directions and planes are in the conventional cell, and stand for their equivalents, which together may span more dimensions than one path does. All but the lowest had a lighter search, and so are upper bounds.", "r2SCAN_barriers_by_extent_of_travel_eV": {"along [0 0 1]": 0.06, "in all three dimensions": 0.31}}, "path": {"about": "Structures and energies here are r²SCAN's as relaxed, before the final single points, and energies count from form A. A letter stands for all of a form's copies by symmetry, and a hop may be taken either way. Up to five of the lowest forms are listed, with those on the path. Other atoms than those named may lie well off their sites.", "forms": {"A": {"r2SCAN_energy_eV": 0.0, "is": "Pd between the sites. Nearest to the guest are 2 O at 2.08 to 2.18 Å and 1 Si at 2.40 Å."}, "B": {"r2SCAN_energy_eV": 0.03, "is": "Pd between the sites. Nearest to the guest are 2 O at 2.11 to 2.16 Å, 1 Si at 2.44 Å and 1 O at 2.59 Å."}, "C": {"r2SCAN_energy_eV": 0.05, "is": "Pd between the sites. Nearest to the guest are 2 O at 2.24 to 2.33 Å, 3 O at 2.55 to 2.75 Å and 3 Si at 2.58 to 2.76 Å."}, "D": {"r2SCAN_energy_eV": 0.06, "is": "Pd between the sites. Nearest to the guest are 1 Si at 2.26 Å and 4 O at 2.31 to 2.44 Å."}, "E": {"r2SCAN_energy_eV": 0.14, "is": "Pd between the sites. Nearest to the guest are 4 O at 2.34 to 2.41 Å, 2 Si at 2.47 to 2.48 Å and 2 O at 2.86 to 2.87 Å."}}, "hops": [{"hop": 1, "between": ["A", "A"], "largest_moves": "Pd by 0.5 Å, O by 0.4 Å and O by 0.4 Å", "r2SCAN_energies_along_it_eV": [0.0, 0.02, 0.02, 0.02, 0.0]}, {"hop": 2, "between": ["A", "A"], "largest_moves": "Pd by 2.1 Å", "r2SCAN_energies_along_it_eV": [0.0, 0.02, 0.01, 0.06, 0.06, 0.03, 0.0, 0.02, 0.0], "is_the_highest": true}], "a_sequence_of_hops_that_repeats": [1, 2], "at_the_highest_saddle": "Nearest to the guest are 4 O at 2.19 to 2.50 Å and 1 Si at 2.28 Å."}, "r2SCAN_as_relaxed_by_sites_in_the_supercell_eV": {"72": 0.02, "243": 0.06, "72, for the larger cell's form and saddle": 0.02}, "structures": {"about": "The cells are the host's r²SCAN ones. The atoms are those within 4.5 Å of the guest, in Å from it, as r²SCAN relaxed them. The saddle needn't lie beside the lowest form.", "space_group": "P3_221 (154)", "conventional_cell_ang": [[4.921, 0.0, 0.0], [-2.46, 4.262, 0.0], [0.0, 0.0, 5.416]], "supercell_ang": [[-7.381, 12.785, 0.0], [-7.381, -12.785, 0.0], [0.0, 8.523, 16.249]], "lowest_form": ["Pd 0.00 0.00 0.00", "O -1.65 -1.18 0.44", "O 1.97 0.90 -0.27", "Si -2.19 -0.31 -0.94", "O -1.49 0.31 -2.31", "O 0.86 1.57 2.12", "Si -0.83 -2.50 0.95", "O 0.63 -2.24 1.60", "O 1.92 -1.44 -1.58", "Si 1.84 2.04 0.91", "Si 2.87 -0.32 -0.92", "O -1.68 2.19 1.53", "O -0.63 2.74 -1.55", "Si -0.66 1.69 2.69", "O -3.12 0.84 -0.28", "Si -0.76 1.67 -2.77", "O -1.15 0.28 3.31", "O -0.70 -3.51 -0.29", "O 1.28 3.36 0.21", "O 0.71 1.39 -3.37", "Si -3.14 1.94 0.90", "O -3.14 -1.46 -1.58", "O 3.74 -0.94 0.28", "Si 0.29 3.92 -0.95", "O -1.76 -3.11 2.12", "Si 1.79 -2.58 -2.72", "Si 1.72 -2.64 2.71", "O 3.30 2.26 1.53", "O 3.81 0.29 -2.08", "O 0.77 -2.08 -3.87", "O 1.81 -1.48 3.83"], "highest_saddle": ["Pd 0.00 0.00 0.00", "O 0.09 1.88 1.11", "Si 1.04 2.00 -0.33", "O -0.06 -2.31 0.31", "O 1.36 1.14 -1.75", "O -2.02 -1.10 -0.98", "Si -1.47 1.86 1.58", "Si -1.55 -2.50 -0.32", "O -1.94 0.44 2.20", "Si 2.11 -0.22 -2.20", "O 1.03 -1.45 2.60", "Si 1.01 -2.63 1.49", "O 2.95 -0.87 -0.98", "O 1.08 -1.34 -2.77", "O -2.44 2.27 0.36", "O 2.51 2.25 0.31", "O 0.47 3.40 -0.94", "O 2.91 0.32 2.11", "Si -2.92 -0.34 -2.11", "O -1.94 0.29 -3.23", "O 2.45 -2.79 0.80", "Si 1.97 -0.30 3.26", "O -2.52 -2.92 0.88", "O -3.79 0.80 -1.40", "O 1.03 0.83 3.92", "Si 3.47 1.71 1.49", "Si 3.46 -2.27 -0.35", "O -1.38 2.81 -2.75", "O -1.51 -3.59 -1.49", "O -1.56 2.96 2.76", "Si -3.89 1.96 -0.28", "Si -2.89 -0.25 3.31", "Si -1.44 1.68 -3.90"]}, "warnings_in_any_run_including_those_set_aside": {"cutoff_below_recommended": "The cutoff of 420 eV is below the recommended 500 eV.", "barrier_in_doubt": "The path is highest at an end point, so it has no barrier, to the accuracy of force_tolerance.", "changed_orbitals": "An atom's p, d or f electrons moved to other orbitals or atoms between two SCF runs.", "neb_end_point": "The last end point has a residual force of 0.128 eV/Å, so the barrier from this end point is underestimated.", "lost_moment": "An atom or the cell lost its initial magnetic moment."}, "run_times": ["a first look at one charge, with several r²SCAN relaxations side by side, in our DFT code (73 atoms): 214 s on 16 vCPUs (AMD EPYC).", "a stretch of the search, which is many r²SCAN relaxations and elastic bands, in our DFT code, 3 runs (73 to 244 atoms): 1,511 to 6,427 s each on 16 vCPUs (AMD EPYC).", "r²SCAN single point, in our DFT code, 2 runs (73 atoms): 14 s each on 16 vCPUs (AMD EPYC).", "r²SCAN single point, at the higher cutoff and on the finer mesh, in our DFT code, 8 runs (244 atoms): 43 to 94 s each on 16 vCPUs (AMD EPYC).", "relaxations in r²SCAN and then in HSE06, in our DFT code, 3 runs (73 atoms): 51 to 65 s each on 16 vCPUs (AMD EPYC).", "elastic bands in r²SCAN and then in HSE06, with their ends' relaxations, in our DFT code, 5 runs (73 atoms): 232 to 431 s each on 16 vCPUs (AMD EPYC, Intel Xeon).", "HSE06 single point, in our DFT code (73 atoms): 33 s on 16 vCPUs (AMD EPYC).", "r²SCAN single points that test a closed shell against spin-polarised states, in our DFT code (244 atoms): 184 s on 16 vCPUs (AMD EPYC).", "r²SCAN and HSE06 single points that test a closed shell against spin-polarised states, in our DFT code, 2 runs (73 atoms): 131 to 132 s each on 16 vCPUs (AMD EPYC)."]}